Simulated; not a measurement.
{"formula": "Sr3CaSe4", "space_group": "P4/mmm", "property": "electric field gradients and quadrupole couplings", "method": {"name": "r²SCAN+rVV10", "program": "dft", "known_error": "In our tests on 74 crystals, 83 quadrupole couplings of various elements lay typically 10% from the measured ones, and within 25% four times in five, though small ones can be far off."}, "notes": ["The gradients are for atoms at rest. Vzz is the tensor's principal value of largest size. A coupling is the size of eQVzz/h, for the isotope's tabulated quadrupole moment Q (Stone, IAEA, INDC(NDS)-0833, 2021). A site's number counts its element's sites in the structure's order.", "The remaining notes are on the crystal's structure and ground state.", "The gap in r²SCAN+rVV10 is typically 20 to 30% too narrow, by our tests."], "values": {"sites": {"Sr1": {"Vzz_1e21_V_per_m2": 1.63, "asymmetry": 0.0, "isotope": "87Sr", "quadrupole_coupling_size_MHz": 12.0, "highest_NQR_line_MHz": 2.0}, "Sr2": {"Vzz_1e21_V_per_m2": -0.138, "asymmetry": 0.0, "isotope": "87Sr", "quadrupole_coupling_size_MHz": 1.02, "highest_NQR_line_MHz": 0.17}, "Ca": {"Vzz_1e21_V_per_m2": -0.85, "asymmetry": 0.0, "Vzz_axis": "along c (towards a neighbouring Se)", "isotope": "43Ca", "quadrupole_coupling_size_MHz": 0.843, "highest_NQR_line_MHz": 0.181}, "Se1": {"Vzz_1e21_V_per_m2": 0.37, "asymmetry": 0.0}, "Se2": {"Vzz_1e21_V_per_m2": -5.95, "asymmetry": 0.0}, "Se3": {"Vzz_1e21_V_per_m2": 2.66, "asymmetry": 0.0}}}, "structure": {"cell": {"a": 4.364, "c": 12.317}, "sites": [["Sr", "1a", 0, 0, 0], ["Sr", "2h", 0.5, 0.5, 0.2532], ["Ca", "1b", 0, 0, 0.5], ["Se", "1c", 0.5, 0.5, 0], ["Se", "1d", 0.5, 0.5, 0.5], ["Se", "2g", 0, 0, 0.2561]], "relaxed_in": "r²SCAN+rVV10", "starting_structure": "a calculated one from the Open Quantum Materials Database"}, "ground_state": {"method": "r²SCAN+rVV10", "program": "dft", "energy_above_hull_meV_per_atom": 16, "magnetic_order": "none"}, "run_times": {"this_property": ["r²SCAN+rVV10 single point with electric field gradients (8 atoms, 243 k-points): 9 s on 4 vCPUs (AMD EPYC)."]}}